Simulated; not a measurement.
{"material": "amorphous SiO₂/largely crystalline HfO₂ with an oxide layer of 75% Sn and 25% Ce", "family": "dipole layers between amorphous silica and largely crystalline hafnia", "design": {"dopant": "Sn", "codopant": "Ce", "share": 25}, "added_cations_1e14_per_cm2": {"Ce": 1.81, "Sn": 5.44}, "method": "Learned potentials made this structure. NEP89 quenched the two films, and PET-MAD relaxed them, and then, with every mass set to 25 u, melted the middle of the stack at 5000 K, held it at 3200 K for 4.5 ps, cooled it to 1400 K in 9 ps and then to 100 K, and relaxed it. r²SCAN at 500 eV (PAW, Γ point, dipole correction) then relaxed it for up to 12 steps, towards 0.12 eV/Å. Atoms tagged 0 stayed where the potentials put them, and those tagged 2 moved as one body. The undoped stacks' and crystalline oxides' values were calculated beforehand in the DFT code, with the same PAW files. A threshold shift is the vacuum step of a blank, which is the same stack with a layer of HfO₂, less this stack's.", "check_against_measurements": "This method missed its check: for six elements, differences between mean shifts were 0.32 V off, where 0.25 was allowed and predicting no change gives 0.44. That supports a large change's direction, and not its size. The other quantities are unchecked. No measured shift was compared for Ce. No measured shift was compared for Sn.", "limits": "There is no silicon channel, gate metal or fixed charge, and the layer was put at the interface by hand. The potentials have no explicit long-range electrostatics. PET-MAD's energies favour large dipoles more than r²SCAN's do, so it probably exaggerates differences between layers. The slab's free faces can set its gap. The melt's height is fixed by an assumed volume for each oxide, which the added thickness mostly repeats.", "note": "This is one small glass. Its step scatters from glass to glass by 0.6 to 1.2 V, depending on the layer, so only the mean of many is a prediction. A state's shares are as the DFT code divides it among the atoms, and another division would give other shares.", "zero_of_the_shifts": "The blank only adds HfO₂ to HfO₂, which should shift nothing, yet its vacuum step lies 0.26 ± 0.05 V from that of the stack with no layer, for an unknown cause. So the zero of these shifts is unsure by about that much, and those from the blank were mostly more negative than the measured ones. This layer's mean shift is negative from the blank and positive from the stack with no layer, so the calculation doesn't show which way it moves a threshold.", "threshold_shift_of_all_cells_V": {"mean": -0.17, "standard_error": 0.061, "cells": 120, "mean_from_the_stack_with_no_layer": 0.108}, "r2SCAN": {"vacuum_step_hafnia_less_silica_eV": -0.978, "slab_gap_eV": 1.176, "highest_filled_state_shares": {"O": 0.95, "Si": 0.0, "Hf": 0.05, "Sn": 0.0, "Ce": 0.0}, "lowest_empty_state_shares": {"O": 0.04, "Si": 0.0, "Hf": 0.0, "Sn": 0.0, "Ce": 0.96}, "threshold_shift_V": -0.566, "largest_force_left_eV_per_angstrom": 0.063, "dopants": {"Ce": {"effective_coordination_number": 3.25, "oxygen_bond_angstrom": 2.116, "share_of_its_oxygens_on_Si": 0.29, "share_of_its_oxygens_on_Hf": 0.14}, "Sn": {"effective_coordination_number": 5.04, "oxygen_bond_angstrom": 2.022, "share_of_its_oxygens_on_Si": 0.36, "share_of_its_oxygens_on_Hf": 0.41}}, "Si_O_Si_bridges": 43, "oxygens_on_one_Si": 10, "O_O_bonds": 0}, "structure_from_the_learned_potentials": {"cell_angstrom": [10.5, 10.5, 30.0], "elements": "O Si Si Si O O O Si O O O O O O O Si O O Si Si O O Si O O Si O O Si O Si O Si O Si O O O Si O O O O O Si Si O O O Si O O O O Si O O Si O O O O O Si O Si O Si Si Si O O O O O Hf O Hf O O Hf Hf Hf Hf Hf O O O Hf O O O O Hf O Hf O O O O O O O O O O O O O Hf O Hf Hf O Hf Hf O O O O Hf Hf O O O Hf O O Hf O Hf Hf Hf O O O Hf O O O O Hf O O Sn O O O O Sn Ce O O O Sn O O Sn Sn O O O O O O Ce Sn O", "tags": "111010100110101011000100100011101000011111101111011010101000010100111010111121111111212121222221221212221222122122211111211122211122221122122121111111111111111111111111", "positions_angstrom": [[1.99, 5.393, 12.928], [6.271, 9.438, 10.689], [2.656, 5.69, 11.46], [6.634, 8.382, 7.731], [9.855, 0.935, 14.838], [3.826, 2.789, 9.046], [7.372, 10.391, 11.412], [9.465, 2.589, 8.499], [0.504, 2.255, 8.035], [7.025, 0.613, 14.776], [1.623, 6.186, 10.296], [0.215, 10.23, 7.992], [6.106, 8.123, 11.616], [9.564, 5.928, 6.312], [4.808, 10.155, 10.662], [0.152, 10.073, 6.357], [0.227, 3.855, 11.001], [5.719, 3.086, 10.934], [8.408, 1.641, 6.062], [4.251, 2.934, 7.506], [5.741, 6.997, 7.733], [0.978, 7.672, 12.956], [5.97, 5.375, 7.654], [7.142, 5.053, 6.59], [3.387, 4.333, 11.041], [5.689, 0.572, 6.324], [8.088, 7.968, 7.188], [10.138, 7.206, 8.622], [10.474, 2.22, 10.986], [9.184, 6.205, 16.989], [6.585, 4.46, 10.694], [8.391, 1.663, 7.697], [4.1, 2.96, 10.622], [6.766, 9.087, 9.173], [2.854, 0.858, 6.37], [1.548, 0.157, 5.698], [4.211, 0.313, 5.654], [9.888, 1.94, 12.44], [0.285, 7.083, 10.066], [3.483, 2.589, 18.71], [3.462, 1.742, 11.45], [5.982, 5.586, 11.647], [1.07, 1.198, 10.247], [4.683, 4.481, 7.207], [1.108, 9.029, 12.054], [0.726, 6.193, 13.576], [1.989, 4.235, 16.072], [9.184, 2.111, 9.994], [3.076, 2.492, 6.445], [9.987, 1.622, 16.333], [9.586, 6.318, 10.84], [6.43, 4.784, 9.09], [0.623, 8.588, 10.574], [9.149, 4.119, 8.102], [5.241, 6.904, 12.205], [2.651, 0.53, 7.98], [3.74, 6.89, 11.575], [9.586, 7.378, 7.088], [9.504, 0.503, 5.664], [8.792, 3.213, 5.663], [6.974, 1.133, 5.473], [4.778, 0.337, 13.199], [6.045, 9.573, 6.818], [3.866, 0.221, 11.875], [5.433, 1.809, 7.361], [8.686, 4.574, 6.608], [2.545, 9.767, 12.012], [0.055, 10.035, 14.354], [9.564, 4.885, 11.574], [1.196, 0.878, 8.614], [9.577, 8.903, 14.964], [10.424, 8.464, 6.191], [8.568, 2.7, 20.899], [5.032, 2.594, 20.815], [1.641, 2.612, 20.766], [8.305, 6.779, 18.875], [10.302, 1.249, 22.711], [3.38, 3.921, 20.368], [5.052, 7.863, 20.877], [0.557, 5.001, 18.489], [5.158, 1.321, 19.004], [10.399, 4.035, 20.344], [10.261, 9.123, 20.417], [6.766, 9.186, 20.427], [6.802, 5.028, 24.1], [1.623, 5.182, 20.735], [5.053, 8.98, 24.464], [5.074, 5.125, 20.593], [5.053, 7.612, 22.994], [4.985, 10.397, 20.418], [3.298, 3.777, 22.514], [6.802, 6.495, 22.705], [10.305, 3.777, 22.517], [10.301, 5.026, 24.103], [3.3, 1.248, 22.709], [8.601, 1.296, 19.37], [5.049, 3.73, 24.465], [1.554, 8.976, 24.466], [8.732, 5.173, 20.21], [10.301, 6.496, 22.71], [1.575, 9.922, 14.754], [1.554, 3.73, 24.477], [1.551, 0.919, 24.526], [8.552, 0.923, 24.525], [4.77, 6.246, 16.858], [8.548, 6.174, 24.524], [6.809, 3.775, 22.517], [5.053, 0.921, 24.518], [3.319, 5.224, 18.748], [5.052, 2.362, 22.993], [6.809, 9.025, 22.511], [1.442, 1.267, 19.177], [1.551, 7.611, 22.991], [1.551, 6.173, 24.524], [8.552, 7.613, 22.992], [1.7, 6.571, 19.27], [6.761, 5.384, 18.743], [3.234, 1.433, 15.932], [9.73, 3.184, 16.051], [1.593, 7.882, 20.88], [10.302, 10.273, 24.097], [3.287, 9.228, 20.372], [1.605, 10.371, 20.654], [8.691, 8.749, 17.711], [3.304, 6.497, 22.709], [6.804, 10.276, 24.096], [10.304, 9.026, 22.51], [0.894, 1.138, 17.018], [6.87, 4.046, 20.336], [8.43, 7.848, 20.754], [1.551, 2.364, 23.0], [8.554, 2.366, 22.998], [3.301, 10.273, 24.096], [8.557, 3.731, 24.475], [10.283, 0.071, 19.06], [9.907, 5.316, 13.115], [3.301, 5.025, 24.101], [6.805, 1.247, 22.706], [8.527, 10.364, 20.814], [5.054, 6.173, 24.527], [8.555, 8.98, 24.467], [5.013, 6.51, 19.061], [3.301, 9.025, 22.509], [3.353, 7.787, 18.963], [10.14, 7.958, 16.584], [3.067, 0.025, 18.526], [6.871, 8.471, 15.774], [6.979, 0.02, 18.868], [5.642, 0.768, 17.022], [5.131, 7.672, 15.583], [3.864, 3.812, 16.554], [4.145, 9.383, 15.71], [8.091, 4.218, 11.308], [10.45, 9.975, 12.723], [2.44, 10.153, 16.539], [5.125, 6.871, 13.801], [0.562, 6.332, 15.194], [0.141, 4.803, 16.56], [4.974, 0.962, 15.09], [6.828, 2.557, 18.976], [10.35, 7.484, 19.106], [5.14, 3.034, 15.168], [1.455, 8.448, 17.166], [10.253, 2.564, 18.976], [8.683, 1.076, 17.169], [7.971, 1.141, 12.951], [7.336, 10.064, 16.822], [6.559, 7.894, 18.836]]}, "structure_after_r2SCAN": {"cell_angstrom": [10.5, 10.5, 30.0], "elements": "O Si Si Si O O O Si O O O O O O O Si O O Si Si O O Si O O Si O O Si O Si O Si O Si O O O Si O O O O O Si Si O O O Si O O O O Si O O Si O O O O O Si O Si O Si Si Si O O O O O Hf O Hf O O Hf Hf Hf Hf Hf O O O Hf O O O O Hf O Hf O O O O O O O O O O O O O Hf O Hf Hf O Hf Hf O O O O Hf Hf O O O Hf O O Hf O Hf Hf Hf O O O Hf O O O O Hf O O Sn O O O O Sn Ce O O O Sn O O Sn Sn O O O O O O Ce Sn O", "tags": "111010100110101011000100100011101000011111101111011010101000010100111010111121111111212121222221221212221222122122211111211122211122221122122121111111111111111111111111", "positions_angstrom": [[2.042, 5.282, 12.863], [6.288, 9.399, 10.696], [2.711, 5.655, 11.418], [6.634, 8.382, 7.731], [10.097, 0.739, 14.895], [3.826, 2.789, 9.046], [7.437, 10.322, 11.392], [9.465, 2.589, 8.499], [0.504, 2.255, 8.035], [7.242, 0.25, 14.749], [1.674, 6.166, 10.259], [0.215, 10.23, 7.992], [6.135, 8.1, 11.647], [9.564, 5.928, 6.312], [4.838, 10.128, 10.684], [0.152, 10.073, 6.357], [0.262, 3.83, 11.02], [5.765, 3.051, 10.896], [8.408, 1.641, 6.062], [4.251, 2.934, 7.506], [5.741, 6.997, 7.733], [1.075, 7.569, 12.975], [5.97, 5.375, 7.654], [7.142, 5.053, 6.59], [3.457, 4.314, 11.0], [5.689, 0.572, 6.324], [8.088, 7.968, 7.188], [10.138, 7.206, 8.622], [10.518, 2.206, 10.969], [9.48, 5.855, 17.024], [6.622, 4.425, 10.676], [8.391, 1.663, 7.697], [4.151, 2.925, 10.616], [6.766, 9.087, 9.173], [2.854, 0.858, 6.37], [1.548, 0.157, 5.698], [4.211, 0.313, 5.654], [9.997, 1.841, 12.433], [0.325, 7.056, 10.048], [3.817, 2.21, 18.728], [3.53, 1.716, 11.478], [6.032, 5.554, 11.625], [1.104, 1.185, 10.242], [4.683, 4.481, 7.207], [1.178, 8.934, 12.082], [0.819, 6.074, 13.574], [2.262, 3.972, 16.04], [9.217, 2.101, 9.998], [3.076, 2.492, 6.445], [10.227, 1.342, 16.43], [9.649, 6.302, 10.857], [6.43, 4.784, 9.09], [0.66, 8.549, 10.602], [9.149, 4.119, 8.102], [5.287, 6.848, 12.21], [2.651, 0.53, 7.98], [3.782, 6.861, 11.59], [9.586, 7.378, 7.088], [9.504, 0.503, 5.664], [8.792, 3.213, 5.663], [6.974, 1.133, 5.473], [4.819, 0.235, 13.234], [6.045, 9.573, 6.818], [3.91, 0.189, 11.911], [5.433, 1.809, 7.361], [8.686, 4.574, 6.608], [2.566, 9.75, 12.019], [0.262, 9.808, 14.467], [9.597, 4.865, 11.576], [1.196, 0.878, 8.614], [9.802, 8.717, 15.157], [10.424, 8.464, 6.191], [8.872, 2.278, 20.935], [5.332, 2.149, 20.849], [1.952, 2.178, 20.79], [8.602, 6.348, 18.909], [10.617, 0.804, 22.744], [3.693, 3.49, 20.411], [5.359, 7.426, 20.904], [0.866, 4.59, 18.513], [5.439, 0.901, 19.052], [10.701, 3.606, 20.385], [10.566, 8.702, 20.447], [7.067, 8.759, 20.465], [7.117, 4.584, 24.132], [1.931, 4.745, 20.783], [5.368, 8.536, 24.497], [5.381, 4.692, 20.634], [5.368, 7.168, 23.026], [5.278, 9.959, 20.446], [3.613, 3.333, 22.547], [7.117, 6.051, 22.738], [10.62, 3.333, 22.55], [10.616, 4.582, 24.135], [3.615, 0.804, 22.741], [8.89, 0.874, 19.42], [5.364, 3.286, 24.497], [1.87, 8.532, 24.498], [9.042, 4.746, 20.225], [10.616, 6.052, 22.742], [1.802, 9.703, 14.739], [1.869, 3.285, 24.509], [1.866, 0.475, 24.559], [8.867, 0.478, 24.558], [5.034, 5.914, 16.891], [8.863, 5.73, 24.556], [7.124, 3.331, 22.549], [5.368, 0.476, 24.551], [3.634, 4.811, 18.789], [5.368, 1.917, 23.026], [7.124, 8.58, 22.543], [1.728, 0.841, 19.223], [1.866, 7.167, 23.024], [1.866, 5.729, 24.556], [8.868, 7.169, 23.024], [2.011, 6.129, 19.327], [7.053, 4.962, 18.774], [3.503, 1.148, 15.999], [9.947, 2.904, 16.204], [1.885, 7.447, 20.914], [10.617, 9.829, 24.13], [3.583, 8.804, 20.412], [1.903, 9.942, 20.691], [8.94, 8.367, 17.783], [3.619, 6.053, 22.742], [7.119, 9.832, 24.128], [10.619, 8.581, 22.542], [1.143, 0.815, 17.059], [7.178, 3.619, 20.372], [8.76, 7.412, 20.764], [1.866, 1.92, 23.033], [8.869, 1.921, 23.031], [3.616, 9.828, 24.128], [8.872, 3.287, 24.508], [10.579, -0.354, 19.087], [9.954, 5.262, 13.125], [3.616, 4.581, 24.133], [7.121, 0.803, 22.739], [8.828, 9.931, 20.846], [5.369, 5.729, 24.559], [8.87, 8.535, 24.5], [5.321, 6.104, 19.123], [3.616, 8.58, 22.542], [3.639, 7.375, 19.001], [10.435, 7.644, 16.696], [3.359, -0.353, 18.546], [7.089, 8.12, 15.802], [7.253, -0.39, 18.914], [5.934, 0.363, 17.043], [5.326, 7.366, 15.632], [4.13, 3.485, 16.623], [4.375, 9.095, 15.672], [8.138, 4.217, 11.262], [10.483, 9.802, 12.837], [2.696, 9.866, 16.533], [5.204, 6.724, 13.804], [0.776, 6.112, 15.201], [0.443, 4.51, 16.57], [5.225, 0.659, 15.14], [7.121, 2.139, 19.022], [10.695, 7.111, 19.059], [5.455, 2.708, 15.279], [1.768, 8.162, 17.121], [10.539, 2.141, 19.025], [8.941, 0.702, 17.214], [8.304, 0.729, 13.036], [7.615, 9.663, 16.884], [6.86, 7.473, 18.876]]}, "run_times": ["melt and quench of 2 cells with the learned potential PET-MAD, 64 runs (168 atoms): 2,030 to 7,468 s each on 4 vCPUs (AMD EPYC, Intel Xeon).", "r²SCAN relaxation, 128 runs (168 atoms): 374 to 7,427 s each on 16 vCPUs (AMD EPYC, Intel Xeon).", "HSE06 single point, 3 runs (168 atoms): 549 to 1,929 s each on 16 vCPUs (AMD EPYC, Intel Xeon)."]}